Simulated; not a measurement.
{"formula": "Ag3SI", "space_group": "R3", "property": "Pockels effect", "method": {"name": "r²SCAN perturbation theory for χ⁽²⁾, the Raman tensors, the Born charges and the vibrations at Γ, in a clamped cell at 0 K and at low optical frequency", "program": "The DFT code, with our own scripts for combining those by Veithen, Gonze and Ghosez's formula", "known_error": "In our tests on three crystals whose gaps in r²SCAN are under 1.5 eV, CdSe's r was 0.9 times the measured one, GaAs's 1.4 times, and CuCl's had the wrong sign."}, "notes": ["r is in Voigt's notation, with x along a and z along c. Symmetry gives the entries that aren't listed, and all change sign in the inverted crystal.", "Each largest value is over all polarisations of the light and directions of the field. The field's sense, which isn't given, is the one that makes r positive, and its parts' signs follow that.", "A field E changes the refractive index n by −n³rE/2.", "The values leave out spin–orbit coupling.", "The remaining notes are on the crystal's structure and ground state.", "A real form can lie above another if it is made at high pressure or temperature. DFT can also misrank two forms, as r²SCAN puts rutile above anatase, and hcp Co above bcc.", "r²SCAN puts Cu's and Ag's filled d levels too high, so such a compound's gap is typically 0.6 to 1.1 eV too narrow, and can close.", "With spin–orbit coupling a gap in r²SCAN is usually too narrow, so it needn't be nearer the real one than the gap without."], "caution": "The crystal's structure or ground state is in some doubt; see the notes after the results.", "structure": {"cell": {"a": 6.919, "c": 8.551}, "sites": [["Ag", "9b", 0.0536, 0.4614, 0], ["S", "3a", 0, 0, 0.5562], ["I", "3a", 0, 0, 0.0146]], "relaxed_in": "r²SCAN", "starting_structure": "a measured one from the Crystallography Open Database"}, "values": {"largest_r_pm_per_V": 2.33, "largest_n3r_pm_per_V": 46.7, "largest_n3r_over_the_permittivity_along_the_field_pm_per_V": 3.34, "of_the_largest_r": {"light_polarised": "at θ = 66° from z and φ = −1° from x", "field": "at θ = 77° from z and φ = 158° from x", "electrons_part_pm_per_V": -0.91, "ions_part_pm_per_V": 3.23, "clamped_permittivity_along_the_field": 14.0, "vibrations_that_give_most": [{"frequency_cm-1": 34, "part_pm_per_V": 1.46, "kinetic_energy": "95% on Ag"}, {"frequency_cm-1": 79, "part_pm_per_V": 0.97, "kinetic_energy": "67% on I and 33% on Ag"}, {"frequency_cm-1": 249, "part_pm_per_V": 0.4, "kinetic_energy": "81% on S and 18% on Ag"}]}, "r_pm_per_V": {"r11": 1.73, "r33": -1.42, "r51": 0.84, "r22": 0.8, "r13": -0.37, "r41": 0.31}, "electrons_parts_pm_per_V": {"r11": -1.17, "r33": -2.35, "r51": -0.23, "r22": -0.07, "r13": -0.23, "r41": 0.0}, "ions_parts_pm_per_V": {"r11": 2.9, "r33": 0.93, "r51": 1.07, "r22": 0.86, "r13": -0.14, "r41": 0.31}, "refractive_indices_for_light_polarised": {"across c": 2.719, "along c": 2.707}}, "ground_state": {"method": "r²SCAN", "program": "dft", "energy_above_hull_meV_per_atom": 31, "magnetic_order": "none"}, "notes_on_the_results": {"notes": ["The electrons' response keeps r²SCAN's own gap, which is about 1.0 eV on its k-mesh, though a mesh can miss the band edges. The cell is clamped, as above its acoustic resonances, so the part that a piezoelectric strain adds is left out.", "An assumed error of 0.06 eV/Å² in the force constants could change the largest r by about 0.27 pm/V.", "The product n³r is largest for about the same light and field as r.", "The ratio of n³r to the clamped permittivity along the field is largest for about the same light and field as r.", "The remaining notes are on the crystal's structure and ground state.", "Another structure of this formula, one from the Materials Project in space group P2_1, lies 10 meV per atom below the crystal."]}, "run_times": {"this_property": ["r²SCAN DFPT Raman tensors and χ⁽²⁾ with their ground state (5 atoms, 5×5×5 k-mesh, 9×9×9 k-mesh for the density and further k-points of its own for the field's response): 74 s on 16 vCPUs (AMD EPYC).", "r²SCAN DFPT Γ-point phonons, permittivity and Born charges with their ground state (5 atoms, 196 k-points, further k-points of its own for the field's response): 34 s on 16 vCPUs (AMD EPYC).", "Together these used 29 vCPU-minutes."]}}